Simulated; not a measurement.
{"formula": "ScZrCu4Ga2", "space_group": "P-6m2", "property": "optical response and colour of a metal", "method": {"name": "r²SCAN", "program": "dft", "known_error": "In our tests on 21 metals, its reflectance near 633 nm missed the measured one by 4 percentage points in the median, but by 19 to 28 in copper, TiN and AuAl₂, and in an earlier test by 38 in VN."}, "notes": ["The spectrum is that of independent particles, without local fields or spin–orbit coupling. The free electrons' damping isn't calculated, but taken as 0.1 eV. The transitions between bands are smeared by 0.1 eV, and their lifetimes, which would smooth peaks and dips, are left out.", "A reflectance is a flat surface's at normal incidence, and the colour is that of its mirror reflection in daylight. They and ε are means over polarisations. The film is free-standing and has that mean ε, and the sunlight is AM1.5G. The sphere is far smaller than the wavelength, and a value for a range is a mean over photon energy. The dip is the lowest clear local minimum from 390 to 750 nm, and its place is only rough.", "r²SCAN puts the filled d bands of Cu too high, so any transitions from them begin too low, in a true metal by some tenths of an eV.", "The lowest plasmon is taken as the first energy at which ε₁ rises through zero with an ε₂ under 2, or under 5 if that zero is sharp. The strongest peak of energy loss can lie far higher. Over 8 eV ε₁ often grazes zero, so the plasmon can be many eV wide, and another zero could have counted. Its energy hasn't been tested against measurement."], "values": {"unscreened_plasma_energy_of_free_electrons_eV": 4.01, "least_unscreened_plasma_energy_over_polarisations_eV": 2.98, "polarisation_of_plasmon_and_onset": "across c", "lowest_plasmon_eV": 14.27, "interband_onset_eV": null, "reflectance_percent": {"450 nm": 49, "550 nm": 50, "633 nm": 45, "650 nm": 43}, "permittivity_at_633_nm": {"ε1": 11, "ε2": 16}, "dip_in_reflectance": {"wavelength_nm": 720, "reflectance_percent": 40}, "interband_ε2": {"0.5 eV": 27, "0.75 eV": 34, "1 eV": 20, "1.25 eV": 16, "1.5 eV": 18, "2 eV": 17, "3 eV": 16, "5 eV": 10}, "colour_CIELAB": {"L*": 76, "a*": -4, "b*": -1, "C*": 4}, "sunlight_absorbed_by_an_opaque_piece_percent": 49, "daylight_through_a_10_nm_film_percent": 22, "width_of_hyperbolic_range_eV": 0.0, "absorption_of_a_small_sphere_in_water_um2_per_um3": {"400 to 700 nm": 12, "700 to 1350 nm": 7.2}, "mean_interband_ε2_from_800_to_2500_nm": 23}, "structure": {"cell": {"a": 4.178, "c": 8.005}, "sites": [["Sc", "1a", 0, 0, 0], ["Zr", "1d", "1/3", "2/3", 0.5], ["Cu", "2g", 0, 0, 0.3365], ["Cu", "2h", "1/3", "2/3", 0.1606], ["Ga", "2i", "2/3", "1/3", 0.2631]], "relaxed_in": "r²SCAN", "starting_structure": "a calculated one from the Open Quantum Materials Database"}, "ground_state": {"method": "r²SCAN", "program": "dft", "energy_above_hull_meV_per_atom": 22, "magnetic_order": "none"}, "notes_on_the_results": {"notes": ["The free electrons' plasma energy is 4.01 eV (4.4 across c and 3.0 along c). The plasmon is given for light polarised across c, where the crystal conducts best. That polarisation's ε₁ first rises through zero at 1.22 eV, but with an ε₂ of 14 that is too damped to count as a plasmon. The lowest zero that is sharp, or has little loss, is the plasmon at 14.27 eV. By axis, the lowest plasmons are: none under 8 eV (a zero at 1.22 eV is too damped) across c and 5.32 eV (a zero at 0.54 eV is too damped) along c.", "Up to 8 eV, the mean ε₂ of the transitions between bands has local peaks of 35 at 0.7 eV and 21 at 2.3 eV. For light polarised across c, the ε₂ of the transitions between bands is already over 1 at 0.3 eV, the lowest energy that is looked at, so no onset is given. A clear window, in which it stays under 1 just above the plasmon, is looked for only where the plasmon lies under 5 eV.", "At 633 nm, depending on the polarisation, it reflects 43% across c and 47% along c, a contrast of 4 points.", "Between 0.5 and 5 eV, a small sphere of it in water absorbs with its most prominent peak at 1.64 eV, where its cross-section for each volume is 10 μm² per μm³ and ε is 4.0 + 12i for the polarisation that absorbs most. By 5 eV that cross-section has risen further, to 61. The sphere's plasmon needs ε₁ near −3.5 and a small ε₂.", "From 2.93 eV to 4.63 eV, ε₁ is negative for one polarisation and positive for another, and that is the widest of several such stretches. But to count as hyperbolic it has to be larger in size than ε₂ in both, and no such range is 0.05 eV wide. Within that stretch it comes nearest at 3.24 eV, where ε is 4.8 + 13i across c and −7.4 + 18i along c."]}, "run_times": {"this_property": ["r²SCAN single point with independent-particle optics (8 atoms, 726 k-points, 112 bands, k·p interpolation between the k-points): 97 s on 4 vCPUs (AMD EPYC)."]}}